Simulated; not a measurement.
{"material": "amorphous SiO₂/largely crystalline HfO₂ with an oxide layer of 50% B and 50% Sr", "family": "dipole layers between amorphous silica and largely crystalline hafnia", "design": {"dopant": "B", "codopant": "Sr", "share": 50}, "added_cations_1e14_per_cm2": {"B": 3.63, "Sr": 3.63}, "method": "Learned potentials made this structure. NEP89 quenched the two films, and PET-MAD relaxed them, and then, with every mass set to 25 u, melted the middle of the stack at 5000 K, held it at 3200 K for 4.5 ps, cooled it to 1400 K in 9 ps and then to 100 K, and relaxed it. r²SCAN at 500 eV (PAW, Γ point, dipole correction) then relaxed it for up to 12 steps, towards 0.12 eV/Å. Atoms tagged 0 stayed where the potentials put them, and those tagged 2 moved as one body. The undoped stacks' and crystalline oxides' values were calculated beforehand in the DFT code, with the same PAW files. A threshold shift is the vacuum step of a blank, which is the same stack with a layer of HfO₂, less this stack's.", "check_against_measurements": "This method missed its check: for six elements, differences between mean shifts were 0.32 V off, where 0.25 was allowed and predicting no change gives 0.44. That supports a large change's direction, and not its size. The other quantities are unchecked. No measured shift was compared for B. Measured with Sr alone, in other stacks: the most negative of five caps of unknown dose (Kirsch et al., Applied Physics Letters, 2008), whose shifts were 0.25 to 0.6 V in size (Sivasubramani et al., VLSI Symposium 2007).", "limits": "There is no silicon channel, gate metal or fixed charge, and the layer was put at the interface by hand. The potentials have no explicit long-range electrostatics. PET-MAD's energies favour large dipoles more than r²SCAN's do, so it probably exaggerates differences between layers. The slab's free faces can set its gap. The melt's height is fixed by an assumed volume for each oxide, which the added thickness mostly repeats.", "note": "This is one small glass. Its step scatters from glass to glass by 0.6 to 1.2 V, depending on the layer, so only the mean of many is a prediction. A state's shares are as the DFT code divides it among the atoms, and another division would give other shares.", "zero_of_the_shifts": "The blank only adds HfO₂ to HfO₂, which should shift nothing, yet its vacuum step lies 0.26 ± 0.05 V from that of the stack with no layer, for an unknown cause. So the zero of these shifts is unsure by about that much, and those from the blank were mostly more negative than the measured ones.", "threshold_shift_of_all_cells_V": {"mean": -0.779, "standard_error": 0.09, "cells": 127, "mean_from_the_stack_with_no_layer": -0.516}, "r2SCAN": {"vacuum_step_hafnia_less_silica_eV": -1.957, "slab_gap_eV": 3.023, "highest_filled_state_shares": {"O": 0.94, "Si": 0.01, "Hf": 0.0, "Sr": 0.01, "B": 0.04}, "lowest_empty_state_shares": {"O": 0.4, "Si": 0.0, "Hf": 0.6, "Sr": 0.0, "B": 0.0}, "threshold_shift_V": 0.349, "largest_force_left_eV_per_angstrom": 0.112, "dopants": {"B": {"effective_coordination_number": 2.93, "oxygen_bond_angstrom": 1.373, "share_of_its_oxygens_on_Si": 0.27, "share_of_its_oxygens_on_Hf": 0.45}, "Sr": {"effective_coordination_number": 5.63, "oxygen_bond_angstrom": 2.528, "share_of_its_oxygens_on_Si": 0.29, "share_of_its_oxygens_on_Hf": 0.71}}, "Si_O_Si_bridges": 44, "oxygens_on_one_Si": 8, "O_O_bonds": 0}, "structure_from_the_learned_potentials": {"cell_angstrom": [10.5, 10.5, 29.0], "elements": "O O O Si O Si O Si O O O Si Si O Si O Si O O Si O O O Si Si O O O Si Si O Si O Si O Si O Si O Si O O Si O Si O O O O Si O O O O O O O O O O Si O Si O Si O O O O O Si O Hf Hf O Hf O O O O O O Hf O Hf Hf O Hf O Hf O O O O O Hf Hf Hf O O Hf O Hf O O O O Hf Hf O O O Hf O O O Hf O O Hf O O O Hf O O O O O O Hf O Hf O O O Hf O O Hf O O Hf O O O O O Sr B O Sr Sr B O O O O O Sr B B", "tags": "111010011010001111101001000000111001010101100100101101010011110010001110222112122122121111221112111212121121212122121122212221212111212212121221111111111111111111", "positions_angstrom": [[2.602, 6.108, 10.146], [3.582, 1.838, 11.65], [4.936, 0.082, 9.988], [3.048, 6.274, 8.606], [5.749, 5.691, 9.994], [3.704, 4.766, 6.14], [3.866, 1.414, 7.651], [2.176, 1.044, 11.457], [8.266, 1.881, 14.638], [5.513, 8.206, 5.526], [6.908, 7.691, 12.905], [8.765, 9.824, 6.458], [5.03, 0.634, 8.468], [2.208, 0.648, 5.702], [1.464, 0.454, 14.358], [7.567, 10.108, 10.612], [5.612, 7.108, 9.178], [7.747, 9.84, 14.184], [8.677, 1.731, 9.923], [8.962, 6.721, 6.65], [3.645, 4.497, 12.026], [8.94, 5.704, 7.929], [10.147, 10.12, 5.614], [2.35, 4.841, 11.082], [7.987, 1.631, 8.445], [7.657, 6.452, 5.679], [0.04, 3.918, 9.086], [5.44, 9.821, 7.576], [5.764, 9.775, 5.969], [8.961, 4.293, 8.726], [1.777, 0.285, 12.796], [6.03, 9.695, 10.82], [0.966, 1.628, 8.597], [3.611, 1.467, 6.05], [2.461, 5.691, 5.537], [6.42, 9.061, 13.656], [8.666, 0.412, 7.648], [8.956, 0.388, 10.799], [1.766, 6.825, 7.784], [0.966, 0.082, 9.128], [6.324, 6.992, 7.723], [8.03, 4.439, 10.062], [4.47, 3.075, 12.202], [6.371, 1.542, 8.518], [6.106, 6.777, 6.118], [9.189, 0.626, 12.363], [8.414, 3.063, 7.796], [5.112, 5.533, 5.714], [2.219, 0.012, 10.184], [1.471, 6.856, 6.175], [6.089, 8.204, 10.222], [10.17, 10.128, 10.014], [4.819, 0.511, 5.374], [1.036, 4.986, 12.012], [8.879, 8.308, 7.054], [5.845, 3.368, 11.345], [3.632, 4.993, 7.761], [3.628, 3.132, 5.728], [7.068, 5.392, 12.372], [0.901, 2.043, 11.13], [8.831, 0.592, 13.963], [5.665, 9.818, 12.406], [1.202, 9.896, 6.12], [1.726, 8.403, 5.641], [6.689, 4.73, 10.928], [1.096, 9.805, 7.725], [4.09, 7.516, 8.804], [7.354, 10.024, 5.642], [4.649, 2.97, 13.805], [2.362, 3.647, 9.961], [1.007, 2.818, 9.684], [10.402, 6.494, 5.908], [4.167, 9.333, 23.192], [9.424, 9.328, 23.204], [5.314, 0.58, 23.626], [2.987, 9.511, 19.442], [1.709, 4.188, 19.931], [0.387, 2.328, 21.808], [4.819, 6.006, 18.466], [5.639, 5.832, 21.807], [5.31, 4.083, 23.621], [4.218, 0.67, 19.518], [4.163, 5.83, 23.192], [8.17, 2.328, 21.621], [3.879, 2.692, 15.686], [1.505, 0.58, 22.09], [6.82, 2.276, 17.99], [0.72, 7.577, 17.921], [3.491, 6.992, 16.185], [8.293, 5.678, 19.447], [0.39, 9.33, 21.809], [8.165, 5.832, 21.621], [1.743, 0.543, 19.928], [9.377, 3.71, 19.085], [0.366, 6.919, 16.09], [1.5, 7.579, 22.086], [5.648, 4.106, 18.183], [2.912, 2.324, 19.415], [7.442, 7.538, 19.774], [2.874, 0.585, 23.565], [8.195, 9.486, 19.351], [0.067, 7.574, 23.619], [3.235, 5.681, 19.57], [5.309, 7.58, 23.623], [2.09, 7.576, 19.809], [5.483, 3.951, 16.187], [8.128, 0.58, 23.583], [3.697, 9.148, 16.078], [4.164, 2.33, 23.194], [6.935, 6.106, 14.647], [2.912, 5.827, 21.603], [4.494, 9.128, 18.009], [1.501, 4.078, 22.087], [2.918, 9.341, 21.604], [4.22, 3.925, 19.773], [5.645, 9.333, 21.812], [8.096, 2.216, 19.541], [6.972, 4.105, 20.002], [2.87, 4.081, 23.56], [9.422, 2.326, 23.204], [0.385, 5.827, 21.804], [9.733, 8.78, 18.247], [8.124, 7.581, 23.577], [6.755, 4.081, 22.103], [0.066, 4.077, 23.622], [7.374, 5.337, 17.74], [2.917, 2.328, 21.603], [10.255, 4.642, 16.314], [2.87, 7.582, 23.555], [6.869, 0.545, 20.019], [5.546, 0.594, 17.983], [2.137, 5.744, 17.759], [9.419, 5.826, 23.203], [1.467, 2.505, 17.965], [8.124, 4.079, 23.577], [8.174, 9.338, 21.622], [0.515, 4.233, 18.137], [0.071, 0.577, 23.624], [1.971, 9.226, 17.683], [6.759, 0.581, 22.107], [5.331, 8.685, 14.841], [5.644, 2.33, 21.813], [6.754, 7.581, 22.104], [10.196, 6.112, 18.9], [2.137, 9.679, 15.083], [2.968, 4.635, 15.838], [4.532, 0.582, 16.173], [10.34, 0.288, 14.67], [6.336, 7.414, 17.01], [1.128, 5.736, 13.222], [9.312, 0.742, 19.144], [0.259, 0.494, 17.27], [4.31, 5.893, 14.033], [2.909, 5.796, 16.53], [0.076, 5.49, 14.137], [4.172, 2.512, 17.767], [2.168, 6.497, 13.469], [7.058, 9.742, 17.755], [2.105, 1.774, 15.054], [7.857, 3.991, 15.419], [7.058, 6.404, 13.347], [0.099, 5.716, 15.486]]}, "structure_after_r2SCAN": {"cell_angstrom": [10.5, 10.5, 29.0], "elements": "O O O Si O Si O Si O O O Si Si O Si O Si O O Si O O O Si Si O O O Si Si O Si O Si O Si O Si O Si O O Si O Si O O O O Si O O O O O O O O O O Si O Si O Si O O O O O Si O Hf Hf O Hf O O O O O O Hf O Hf Hf O Hf O Hf O O O O O Hf Hf Hf O O Hf O Hf O O O O Hf Hf O O O Hf O O O Hf O O Hf O O O Hf O O O O O O Hf O Hf O O O Hf O O Hf O O Hf O O O O O Sr B O Sr Sr B O O O O O Sr B B", "tags": "111010011010001111101001000000111001010101100100101101010011110010001110222112122122121111221112111212121121212122121122212221212111212212121221111111111111111111", "positions_angstrom": [[2.628, 6.059, 10.144], [3.652, 1.734, 11.543], [5.0, 0.038, 9.986], [3.048, 6.274, 8.606], [5.731, 5.632, 9.934], [3.704, 4.766, 6.14], [3.866, 1.414, 7.651], [2.247, 0.964, 11.352], [8.558, 1.671, 14.751], [5.513, 8.206, 5.526], [7.179, 7.58, 12.786], [8.765, 9.824, 6.458], [5.03, 0.634, 8.468], [2.208, 0.648, 5.702], [1.682, 0.224, 14.206], [7.637, 10.028, 10.55], [5.605, 7.076, 9.164], [7.94, 9.684, 14.142], [8.685, 1.706, 9.927], [8.962, 6.721, 6.65], [3.742, 4.36, 11.904], [8.94, 5.704, 7.929], [10.147, 10.12, 5.614], [2.427, 4.732, 11.003], [7.987, 1.631, 8.445], [7.657, 6.452, 5.679], [0.04, 3.918, 9.086], [5.44, 9.821, 7.576], [5.764, 9.775, 5.969], [8.961, 4.293, 8.726], [1.91, 0.085, 12.632], [6.102, 9.638, 10.784], [0.909, 1.621, 8.56], [3.611, 1.467, 6.05], [2.461, 5.691, 5.537], [6.635, 8.912, 13.565], [8.666, 0.412, 7.648], [8.994, 0.35, 10.772], [1.766, 6.825, 7.784], [0.97, 0.083, 9.096], [6.324, 6.992, 7.723], [8.069, 4.447, 10.071], [4.573, 2.945, 12.053], [6.371, 1.542, 8.518], [6.106, 6.777, 6.118], [9.245, 0.595, 12.333], [8.414, 3.063, 7.796], [5.112, 5.533, 5.714], [2.29, -0.006, 10.046], [1.471, 6.856, 6.175], [6.111, 8.133, 10.232], [10.219, 10.103, 10.011], [4.819, 0.511, 5.374], [1.11, 4.803, 11.934], [8.879, 8.308, 7.054], [5.906, 3.24, 11.15], [3.632, 4.993, 7.761], [3.628, 3.132, 5.728], [6.958, 5.264, 12.334], [0.976, 1.985, 11.09], [9.034, 0.42, 13.943], [5.823, 9.721, 12.392], [1.202, 9.896, 6.12], [1.726, 8.403, 5.641], [6.672, 4.663, 10.839], [1.096, 9.805, 7.725], [4.09, 7.516, 8.804], [7.354, 10.024, 5.642], [4.85, 2.811, 13.631], [2.406, 3.577, 9.849], [1.01, 2.797, 9.648], [10.402, 6.494, 5.908], [4.533, 8.992, 23.011], [9.79, 8.988, 23.023], [5.68, 0.239, 23.445], [3.345, 9.197, 19.274], [2.047, 3.853, 19.752], [0.754, 1.987, 21.627], [5.129, 5.678, 18.27], [6.006, 5.491, 21.626], [5.676, 3.742, 23.44], [4.553, 0.366, 19.32], [4.529, 5.489, 23.011], [8.536, 1.988, 21.44], [4.153, 2.427, 15.519], [1.871, 0.239, 21.909], [7.119, 1.946, 17.828], [1.05, 7.262, 17.819], [3.749, 6.714, 16.041], [8.609, 5.349, 19.263], [0.757, 8.989, 21.628], [8.531, 5.491, 21.44], [2.09, 0.211, 19.755], [9.694, 3.381, 18.919], [0.639, 6.669, 15.985], [1.866, 7.238, 21.905], [5.974, 3.775, 17.995], [3.237, 2.003, 19.227], [7.748, 7.206, 19.617], [3.24, 0.244, 23.384], [8.498, 9.158, 19.178], [0.433, 7.234, 23.438], [3.572, 5.343, 19.393], [5.676, 7.24, 23.442], [2.429, 7.253, 19.648], [5.798, 3.638, 16.002], [8.494, 0.24, 23.402], [3.921, 8.877, 15.924], [4.531, 1.989, 23.013], [7.132, 6.009, 14.561], [3.279, 5.486, 21.422], [4.818, 8.82, 17.829], [1.867, 3.737, 21.906], [3.285, 9.0, 21.423], [4.558, 3.599, 19.598], [6.011, 8.992, 21.632], [8.415, 1.886, 19.357], [7.3, 3.776, 19.82], [3.236, 3.741, 23.379], [9.788, 1.985, 23.023], [0.751, 5.486, 21.623], [10.072, 8.461, 18.134], [8.491, 7.24, 23.396], [7.121, 3.74, 21.922], [0.433, 3.736, 23.441], [7.694, 5.03, 17.554], [3.284, 1.987, 21.422], [10.544, 4.384, 16.196], [3.237, 7.241, 23.374], [7.195, 0.209, 19.844], [5.867, 0.271, 17.78], [2.44, 5.426, 17.61], [9.785, 5.486, 23.022], [1.777, 2.178, 17.784], [8.49, 3.739, 23.396], [8.54, 8.997, 21.441], [0.828, 3.902, 17.982], [0.437, 0.236, 23.443], [2.297, 8.921, 17.53], [7.126, 0.241, 21.926], [5.555, 8.441, 14.715], [6.01, 1.99, 21.632], [7.121, 7.24, 21.923], [10.519, 5.789, 18.763], [2.366, 9.452, 14.927], [3.257, 4.354, 15.682], [4.781, 0.292, 16.013], [10.565, 0.042, 14.542], [6.6, 7.114, 16.837], [1.232, 5.528, 13.143], [9.621, 0.411, 18.973], [0.56, 0.162, 17.112], [4.483, 5.672, 13.875], [3.194, 5.509, 16.383], [0.161, 5.298, 14.042], [4.468, 2.225, 17.582], [2.292, 6.25, 13.409], [7.383, 9.414, 17.572], [2.361, 1.537, 14.876], [8.158, 3.872, 15.184], [7.183, 6.3, 13.257], [0.322, 5.483, 15.39]]}, "run_times": ["melt and quench of 2 cells with the learned potential PET-MAD, 64 runs (162 atoms): 2,868 to 6,389 s each on 4 vCPUs (AMD EPYC).", "r²SCAN relaxation, 128 runs (162 atoms): 114 to 1,656 s each on 16 vCPUs (AMD EPYC, Intel Xeon).", "HSE06 single point, 4 runs (162 atoms): 556 to 766 s each on 16 vCPUs (AMD EPYC, Intel Xeon)."]}